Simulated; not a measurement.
{"formula": "MnVWO6", "space_group": "P-1", "property": "altermagnetism and spin splitting", "method": {"name": "r²SCAN+U (U = 1.7 eV on Mn, 1 eV on V and 3 eV on W)", "program": "dft", "known_error": "Its classing of a given order agreed with a second analysis for all 137 antiferromagnets in our tests, so it is as sure as the calculated order and structure."}, "notes": ["These values belong to the calculated collinear order, which may well not be the real one, and another order would have others.", "The values leave out spin–orbit coupling.", "The remaining notes are on the crystal's structure and ground state.", "In our tests on oxides, the gap in r²SCAN with a U missed measured ones by 0.5 eV on average, and was about as often too wide as too narrow.", "r²SCAN+U can choose the wrong magnetic order, or give one to a crystal that really has none.", "With a U, an order of the d orbitals can distort a crystal far more than it really does."], "structure": {"cell": {"a": 4.98, "b": 5.038, "c": 9.235, "alpha": 90.3, "beta": 90.58, "gamma": 119.05}, "sites": [["Mn", "1a", 0, 0, 0], ["Mn", "1b", 0, 0, 0.5], ["V", "2i", 0.3302, 0.6701, 0.2309], ["W", "2i", 0.3432, 0.6807, 0.7356], ["O", "2i", 0.0027, 0.3516, 0.3613], ["O", "2i", 0.0076, 0.6412, 0.1377], ["O", "2i", 0.3479, 0.9972, 0.8639], ["O", "2i", 0.355, 0.3594, 0.6387], ["O", "2i", 0.3608, 0.0007, 0.3667], ["O", "2i", 0.3688, 0.3503, 0.1339]], "relaxed_in": "r²SCAN+U (U = 1.7 eV on Mn, 1 eV on V and 3 eV on W)", "starting_structure": "a calculated one from the Alexandria database"}, "values": {"is_altermagnet": false, "largest_spin_moment_within_a_sphere_μB": 4.26, "best_other_order_less_best_altermagnet_meV_per_magnetic_atom": -6.4}, "ground_state": {"method": "r²SCAN+U", "program": "dft", "energy_above_hull_meV_per_atom": 65, "magnetic_order": "antiferromagnetic"}, "notes_on_the_results": {"notes": ["In the calculated order, spins are parallel out to 3.55 Å, and opposed in half of the Mn1–V pairs at 3.63 Å and in half of the Mn2–V pairs at 3.80 Å. An element's sites are numbered as they come in the structure. The real crystal's pattern can be another.", "It isn't an altermagnet, since a translation takes one spin's atoms to the other's, which makes the two spins' bands the same at every k-point. Of the orders that were searched, the best altermagnet lies 6.4 meV per Mn or V atom higher. That compares the best order of each sort on the structure and k-points of the search's rougher runs, and so leaves out what each gains by relaxing.", "The remaining notes are on the crystal's structure and ground state.", "The crystal's relaxation began in space group P-31c with 18 atoms in the primitive cell, and didn't keep that symmetry."]}}